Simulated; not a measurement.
{"formula": "Ag3TcBr2F6", "space_group": "C2/m", "property": "plasma frequency and Fermi velocity", "method": {"name": "r²SCAN", "program": "The DFT code and BoltzTraP2 26.3.1", "known_error": "In our tests on 28 metals, its plasma frequencies missed the measured ones by 13% in the median and were mostly too high, most of all in the magnets Fe and FeSn, at 1.7 and 2.6 times the measured."}, "notes": ["BoltzTraP2 interpolated the bands from 688 irreducible k-points. The sums over the Fermi surface are at 300 K, without spin–orbit coupling. The plasma frequency is Drude's, unscreened. All electrons are taken to have one mean free path λ, which isn't calculated. Correlations that make electrons heavier are left out.", "These are the figures of the magnetic order that is given, and can change much with that order.", "The remaining notes are on the crystal's structure and ground state.", "Without a U, r²SCAN can turn an insulating oxide or halide with moments into a metal.", "r²SCAN can give a metal moments that are too large, or that the real one lacks, and can choose the wrong order."], "values": {"plasma_frequency_eV": 1.18, "rms_fermi_velocity_1e5_m_per_s": 1.35, "resistivity_times_mean_free_path_1e-16_ohm_m2": 54.5, "lowest_plasma_frequency_eV": 0.69, "highest_plasma_frequency_eV": 1.51, "resistivity_times_mean_free_path_along_best_axis_1e-16_ohm_m2": 37.5, "resistivity_times_mean_free_path_along_worst_axis_1e-16_ohm_m2": 128, "spin_polarisation_of_current_percent": 99}, "structure": {"cell": {"a": 13.344, "b": 6.706, "c": 4.805, "beta": 88.8}, "sites": [["Ag", "2a", 0, 0, 0], ["Ag", "4f", 0.25, 0.25, 0.5], ["Tc", "2d", 0, 0.5, 0.5], ["Br", "4i", 0.1887, 0, 0.1382], ["F", "4i", 0.3811, 0, 0.7245], ["F", "8j", 0.0626, 0.2946, 0.7141]], "relaxed_in": "r²SCAN", "starting_structure": "a calculated one from the Alexandria database"}, "ground_state": {"method": "r²SCAN", "program": "dft", "energy_above_hull_meV_per_atom": 0, "magnetic_order": "ferromagnetic"}, "notes_on_the_results": {"notes": ["The plasma frequency is 1.51 eV at 10° from a, 1.18 along b and 0.69 at 10° from the normal to the ab plane, with a root mean square of 1.18.", "The resistivity times λ is 37.5 × 10⁻¹⁶ Ω m² at 8° from a, 48.6 along b and 128 at 8° from the normal to the ab plane, with a harmonic mean of 54.5.", "The mean plasma frequency is 1.18 eV for the majority spin and 0.08 eV for the minority spin, which add in squares. In these sums the two spins have 0.52 and 0.00 states per eV and atom. With one relaxation time, the current's spin polarisation is 99%, in favour of the majority spin.", "The remaining notes are on the crystal's structure and ground state.", "The ground state's Fermi level lies about 0.5 eV below a gap of about 1.5 eV, with 1 hole between them for every 12 atoms."]}, "run_times": {"this_property": ["r²SCAN single point with band energies, 6 runs (12 atoms, 480 k-points, spin-polarised): from 39 s (bands at 271 k-points) to 77 s (bands at 320 k-points) on 16 vCPUs (Intel Xeon), summing to 5.8 min.", "BoltzTraP2, band interpolation and Boltzmann transport, 3 runs (12 atoms): from 4 s (7 bands, 101 irreducible k-points) to 5 s (7 bands, 688 irreducible k-points) on 4 vCPUs (AMD EPYC), summing to 13 s.", "Together these used 94 vCPU-minutes."]}}